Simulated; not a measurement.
{"formula": "Cs2AmCl6", "space_group": "I4/mmm", "property": "band gap", "method": {"name": "HSE06, without phonons or spin–orbit coupling", "program": "our DFT code", "known_error": "We have no test on such magnets, and in our tests on four magnetic dioxides of actinides HSE06 missed the measured gap by 0.3 eV on average."}, "notes": ["The least direct gap is taken within one spin.", "With americium this gap may depend on the code: in our one test, of its diiodide, VASP's was 0.4 eV narrower than our DFT code's.", "Spin–orbit coupling, which is left out, splits a partly filled f shell, and may change this gap markedly.", "Coordinates of k are in the reciprocal axes of the conventional cell.", "The remaining notes are on the crystal's structure and ground state.", "Nearly all the compounds of Am from which the hull is built are copies of like elements' compounds, so a missing competing phase is likelier than usual.", "A partly filled 5f shell has several states in r²SCAN, and a calculation can end in one that is up to 0.1 eV per atom above the lowest, with another gap and another ranking of the magnetic orders. An order of the 5f electrons can distort a crystal far more here than it really does: in our tests it strained a cubic one by 3.5%. In our tests against measurement, r²SCAN bound trivalent americium too weakly, by about 0.8 eV for each Am atom, and tetravalent by 0.4. So it can make americium divalent where it really isn't.", "r²SCAN puts the filled 5f levels of americium too high and the empty ones too low, so the real gap may be much wider than r²SCAN's, as it was by 1.5 to 2 eV in our tests of three dioxides.", "r²SCAN+rVV10 can choose the wrong magnetic order, or give one to a crystal that really has none."], "caution": "The crystal's structure or ground state is in some doubt; see the notes after the results.", "values": {"band_gap_eV": 1.65, "gap_type": "indirect", "valence_top_at": "Γ", "conduction_bottom_at": "zone-boundary point k = (0.5, 0.5, 0)", "least_direct_gap_eV": 1.86, "least_direct_gap_at": "zone-boundary point k = (0.5, 0.5, 0)", "band_gap_with_spin_orbit_eV": null}, "structure": {"cell": {"a": 7.316, "c": 10.645}, "sites": [["Cs", "4d", 0, 0.5, 0.25], ["Am", "2a", 0, 0, 0], ["Cl", "4e", 0, 0, 0.2475], ["Cl", "8h", 0.2485, 0.2485, 0]], "relaxed_in": "r²SCAN+rVV10", "starting_structure": "a guess, made by putting other elements into another crystal's structure, with its cell estimated from like compounds, by learned potentials and a fit to DFT's volumes"}, "ground_state": {"method": "r²SCAN+rVV10", "program": "our DFT code", "energy_above_hull_meV_per_atom": 0, "band_gap_eV": 0.48, "band_gap_with_spin_orbit_eV": 0.47, "magnetic_order": "ferromagnetic", "kind_of_order_is_decided_in_this_method": false}, "notes_on_the_results": {"notes": ["Both edges belong to the majority spin.", "HSE06 with spin–orbit coupling isn't set up here for magnets. The change that the coupling makes in r²SCAN+rVV10 would leave a gap of 1.64 eV, but what it does to this partly filled shell there needn't hold in HSE06.", "The remaining notes are on the crystal's structure and ground state.", "The crystal's relaxation began in space group C2/m with 9 atoms in the primitive cell, and didn't keep that symmetry, though it ended within 0.03 Å of some that it had lacked.", "The ground state's moments on americium are the spins alone, without the orbital moments that spin–orbit coupling brings. The real moments on americium, and their order, may be quite different, or they may vanish.", "The starting and relaxed structures are both distorted forms of one more symmetric crystal, but about different axes of it. The given structure, and any values by direction, are those of one domain of that distortion. A mixture of domains, or warmth, could average the distortion out."]}, "run_times": {"this_property": ["Our DFT code, HSE06 single point with band energies, 2 runs (9 atoms, 3×3×3 k-mesh, bands at 10 k-points, spin-polarised): 3.9 to 4.5 min each on 16 vCPUs.", "Our DFT code, PBEsol+U single point, 2 runs (9 atoms, 12 k-points, spin-polarised): 7 to 35 s each on 4 vCPUs.", "Our DFT code, PBEsol+U search for the lowest filling of the orbitals (9 atoms, 12 k-points, spin-polarised, light settings): 19 s on 4 vCPUs (AMD EPYC).", "Together these used 2.3 vCPU-hours."]}}